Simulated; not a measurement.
{"formula": "TlRh(SO4)2", "space_group": "C2/m", "property": "elastic stiffness", "method": {"name": "r²SCAN, from the stresses under small strains with the atoms relaxed, at 0 K", "program": "dft", "known_error": "In our tests of r²SCAN on semiconductors and insulators without moments, the bulk modulus was typically 6% from the measured one (167 crystals), and the shear modulus 4%, mostly too high (57)."}, "notes": ["The values leave out spin–orbit coupling.", "The remaining notes are on the crystal's structure and ground state.", "In our tests on compounds of Rh, Ir, Pd, Pt or Au with oxygen or a halogen, the gap in r²SCAN was typically 30 to 50% narrower than HSE06's, which may itself be too wide."], "caution": "Some of these results are doubtful; see the notes after them.", "structure": {"cell": {"a": 7.998, "b": 5.195, "c": 8.225, "beta": 97.64}, "sites": [["Tl", "2a", 0, 0, 0], ["Rh", "2c", 0, 0, 0.5], ["S", "4i", 0.3823, 0, 0.6875], ["O", "4i", 0.2548, 0, 0.5397], ["O", "4i", 0.3184, 0, 0.8441], ["O", "8j", 0.0071, 0.2667, 0.3196]], "relaxed_in": "r²SCAN", "starting_structure": "a calculated one from the Alexandria database"}, "values": {"bulk_modulus_GPa": null, "shear_modulus_GPa": null, "young_modulus_GPa": null, "poisson_ratio": null, "elastically_stable": null, "elastic_constants_GPa": null, "density_g_per_cm3": 4.9}, "ground_state": {"method": "r²SCAN", "program": "dft", "energy_above_hull_meV_per_atom": 0, "magnetic_order": "none"}, "notes_on_the_results": {"notes": ["A strain of about 1% moves atoms by up to 0.15 Å, too far for the stresses to be taken as linear in it, so there are no reliable elastic constants. The crystal is very soft along that motion, or unstable. Atoms of the site O3, counting that element's sites in the structure's order, move furthest, one of them roughly along [1−1−1], under the strain ε₂ = −1%, ε₄ = +1.5% (x along a and y in the plane of a and b).", "A linear fit to the stresses all the same gives, in GPa, C₁₁ = 80.7, C₁₂ = 30.4, C₁₃ = 11.4, C₂₂ = 136, C₂₃ = 45.5, C₃₃ = 60.2, C₄₄ = 7.7, C₅₅ = 11.1, C₆₆ = 23.6, C₁₅ = −7.4, C₂₅ = −0.9, C₃₅ = −8.9, C₄₆ = 9.3 (atoms relaxed under strains of about 1%, x along a and y in the plane of a and b). Hill's mean of those gives a bulk modulus of 41.9 GPa and a shear modulus of 15.3 GPa. These numbers may be far off, and don't count as results."]}, "run_times": {"this_property": ["r²SCAN relaxation in a fixed cell for the elastic constants, 8 runs (12 atoms, 108 k-points): from 11 s (5 steps) to 35 s (10 steps) on 16 vCPUs (Intel Xeon), summing to 2.9 min."]}}